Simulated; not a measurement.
{"material": "amorphous Si₆₅Al₂₇La₈ oxynitride with 53% N", "family": "silicate glasses and oxynitrides", "design": {"base": "Si", "second": "Al", "second_percent": 27, "third": "La", "third_percent": 8, "fourth": null, "fourth_percent": 0, "nitrogen": 53}, "nominal_atomic_percent": {"Al": 11.05, "La": 3.28, "N": 31.3, "O": 27.76, "Si": 26.61}, "method": "One cell of this glass, which learned potentials quenched from the melt and DFT then relaxed. One cell's values scatter about the glass's. Springs kept the hot anions from pairing. So fast a quench leaves more disorder than a real glass has, and the composition may really crystallise or unmix. VASP then calculated the cells in r²SCAN+rVV10 at one k-point, without spin. A cell counts as relaxed if no force is over 0.15 eV/Å. A learned potential proposes how the ions follow a strain or a field, and directions in which it slides are pinned. That can leave one cell's modulus a fifth too high. The moduli are Voigt's averages, an upper bound. Neighbours are counted within 1.32 times the cation's usual distance to its three nearest anions, and their means are over the cations. The mean bond length averages each kind of bond's median. The formation energy is from the elements' crystals and molecules, whose runs had their own cutoff and k-meshes, with no correction. The electrons' responses are plain r²SCAN's. The spectrum is of independent electrons on a finer mesh, with the empty bands raised by HSE06's shift. Tauc's line is fitted where α is 30,000 to 200,000 per cm, and no gap is given where it ends well below the cells' lowest transitions. The index is at 633 nm, from ε∞ in a finite field, with that spectrum's dispersion.", "check_against_measurements": {"summary": "Against measurements on dense films and bulk glasses of oxides and oxynitrides, this method's mean error, and its root-mean-square error in a change, were: density 1% low and 5% (45 cases); Young's modulus 18% low and 21% (29 cases); index 1% high and 3% (34 cases); dielectric constant κ 3% low and 37% (76 cases); Tauc gap 13% low and 23% (31 cases, and 1 with no value). Over amorphous materials of all sorts, they were 1% high and 2% for 50 bond lengths, and 1% high and 13% for 53 coordination numbers. No formation energy or thermal conductivity was compared.", "properties": {"density": {"bar": "met", "least_change_taken_as_resolved": "12%"}, "Young's modulus": {"bar": "missed, with an error in a change of 21% (23% among films), against a bar of 11% and 64% for predicting no change", "least_change_taken_as_resolved": "26%"}, "refractive index": {"bar": "missed, with an error in a change of 4.1% among films, against a bar of 3.5% and 19% for predicting no change", "least_change_taken_as_resolved": "7%"}, "dielectric constant κ": {"bar": "missed, with an error in a change of 37% (45% among films), against a bar of 15% and 90% for predicting no change", "least_change_taken_as_resolved": "45%"}, "Tauc gap": {"bar": "missed, with an error in a change of 23%, against a bar of 9% and 39% for predicting no change", "least_change_taken_as_resolved": "26%"}, "mean bond length": {"bar": "missed, with an error in a change of 2.7% among films, against a bar of 2% and 22% for predicting no change", "least_change_taken_as_resolved": "4%"}, "mean coordination number": {"bar": "missed, with an error in a change of 13% (15% among films), against a bar of 10% and 69% for predicting no change", "least_change_taken_as_resolved": "17%"}}}, "atoms_in_the_cell": {"Al": 11, "La": 4, "N": 31, "O": 28, "Si": 26}, "density_g_per_cm3": 3.317, "youngs_modulus_gpa": 145.451, "mean_coordination": 4.268, "mean_bond_length_angstrom": 1.869, "formation_energy_ev_per_atom": -2.02, "static_dielectric_constant": 8.971, "refractive_index": 1.872, "tauc_gap_ev": 5.025, "bulk_modulus_gpa": 104.166, "shear_modulus_gpa": 57.387, "electronic_dielectric_constant": 3.426, "hse06_gap_between_levels_at_gamma_ev": 4.121, "failures": [], "structure_from_the_learned_potential": {"cubic_cell_side_angstrom": 10.744, "positions_angstrom": {"Al": [[10.503, 9.087, 1.963], [10.048, 5.687, 6.206], [3.672, 5.191, 4.118], [0.6, 9.131, 5.348], [7.719, 8.058, 2.455], [4.474, 0.8, 3.087], [1.231, 7.149, 3.892], [2.567, 5.093, 9.372], [7.025, 1.83, 4.878], [6.948, 4.643, 4.616], [5.473, 5.887, 2.268]], "La": [[6.659, 9.299, 5.868], [6.458, 8.367, 9.985], [2.247, 2.894, 2.074], [3.45, 0.866, 6.155]], "N": [[5.393, 1.82, 7.515], [5.483, 5.418, 4.031], [2.541, 3.804, 4.245], [0.355, 0.176, 1.916], [5.593, 0.786, 4.556], [8.998, 3.645, 9.812], [2.32, 9.226, 5.871], [10.441, 5.59, 0.095], [8.94, 1.295, 0.62], [2.144, 6.423, 10.572], [1.138, 6.068, 2.449], [9.178, 5.655, 7.741], [5.985, 7.71, 1.92], [10.46, 2.719, 4.34], [4.246, 4.304, 9.999], [6.731, 4.266, 8.47], [4.559, 2.186, 1.477], [0.553, 2.627, 0.423], [7.877, 1.237, 8.696], [2.655, 0.845, 3.554], [10.502, 7.298, 5.202], [6.506, 2.455, 10.644], [9.289, 7.023, 2.472], [0.562, 4.479, 6.246], [1.08, 4.056, 8.952], [8.493, 1.049, 5.867], [3.989, 8.574, 9.308], [10.442, 7.905, 8.939], [8.78, 5.294, 4.714], [0.93, 8.929, 3.45], [5.356, 0.193, 10.005]], "O": [[3.236, 7.861, 1.99], [0.102, 10.707, 10.024], [3.057, 0.304, 8.327], [6.703, 3.394, 5.839], [9.815, 10.315, 7.7], [4.506, 7.816, 6.604], [4.582, 8.594, 4.191], [7.857, 7.975, 4.273], [7.92, 8.119, 7.531], [4.502, 10.121, 2.019], [0.175, 0.112, 4.808], [3.661, 5.423, 2.12], [5.364, 6.571, 8.696], [9.758, 4.363, 2.316], [7.983, 6.448, 9.662], [4.634, 4.393, 7.257], [8.481, 9.378, 9.905], [6.135, 4.769, 1.155], [1.629, 2.363, 6.462], [10.157, 2.266, 7.685], [6.693, 0.398, 1.682], [2.901, 6.221, 8.037], [5.732, 10.074, 7.853], [8.665, 0.828, 3.396], [8.662, 9.506, 1.947], [0.342, 8.193, 0.652], [7.766, 3.19, 3.737], [2.813, 6.74, 4.69]], "Si": [[10.668, 3.923, 10.245], [6.204, 0.825, 8.545], [2.511, 6.48, 1.469], [9.133, 6.929, 4.186], [10.316, 5.809, 1.767], [10.664, 1.068, 0.512], [8.225, 4.901, 8.937], [5.91, 3.342, 7.253], [9.935, 9.605, 9.225], [4.149, 10.165, 9.005], [1.341, 10.622, 3.262], [4.591, 8.607, 2.498], [5.186, 4.957, 8.732], [0.524, 7.051, 10.283], [9.691, 1.185, 4.638], [8.288, 0.394, 1.866], [5.663, 1.15, 0.635], [1.233, 3.395, 5.155], [8.928, 7.194, 8.408], [9.281, 3.855, 3.752], [9.096, 1.055, 7.493], [0.658, 3.321, 7.508], [3.457, 8.148, 5.369], [3.99, 7.38, 8.158], [5.309, 3.572, 0.454], [8.11, 2.222, 10.147]]}}, "structure_relaxed_by_dft": {"cubic_cell_side_angstrom": 10.726, "positions_angstrom": {"Al": [[10.51, 9.093, 1.949], [10.034, 5.686, 6.197], [3.679, 5.177, 4.115], [0.598, 9.111, 5.35], [7.716, 8.063, 2.441], [4.471, 0.799, 3.105], [1.229, 7.138, 3.887], [2.563, 5.071, 9.364], [7.011, 1.809, 4.879], [6.941, 4.627, 4.598], [5.475, 5.887, 2.26]], "La": [[6.591, 9.247, 5.847], [6.447, 8.376, 9.96], [2.234, 2.843, 2.08], [3.43, 0.849, 6.176]], "N": [[5.378, 1.823, 7.494], [5.489, 5.441, 4.03], [2.549, 3.791, 4.234], [0.397, 0.202, 1.904], [5.595, 0.74, 4.562], [8.978, 3.642, 9.801], [2.309, 9.19, 5.886], [10.415, 5.596, 0.079], [8.943, 1.295, 0.609], [2.141, 6.406, 10.558], [1.125, 6.056, 2.441], [9.141, 5.653, 7.718], [5.978, 7.717, 1.909], [10.454, 2.712, 4.324], [4.237, 4.29, 9.987], [6.714, 4.256, 8.462], [4.566, 2.173, 1.501], [0.563, 2.642, 0.426], [7.85, 1.225, 8.674], [2.666, 0.839, 3.579], [10.479, 7.294, 5.194], [6.491, 2.429, 10.636], [9.261, 7.0, 2.459], [0.565, 4.478, 6.233], [1.079, 4.05, 8.938], [8.483, 1.053, 5.856], [3.952, 8.553, 9.3], [10.429, 7.893, 8.909], [8.772, 5.279, 4.696], [0.929, 8.916, 3.442], [5.335, 0.176, 9.99]], "O": [[3.225, 7.852, 1.985], [0.119, 10.704, 9.994], [3.015, 0.335, 8.364], [6.696, 3.383, 5.822], [9.822, 10.305, 7.68], [4.504, 7.79, 6.59], [4.557, 8.599, 4.18], [7.859, 7.986, 4.264], [7.88, 8.121, 7.521], [4.483, 10.127, 1.998], [0.184, 0.107, 4.817], [3.66, 5.411, 2.127], [5.357, 6.567, 8.687], [9.732, 4.351, 2.299], [7.963, 6.448, 9.654], [4.629, 4.396, 7.232], [8.485, 9.361, 9.889], [6.135, 4.758, 1.153], [1.62, 2.354, 6.454], [10.129, 2.271, 7.685], [6.702, 0.36, 1.668], [2.897, 6.191, 8.02], [5.656, 10.066, 7.823], [8.67, 0.83, 3.383], [8.688, 9.494, 1.945], [0.347, 8.199, 0.637], [7.745, 3.173, 3.712], [2.811, 6.72, 4.674]], "Si": [[10.646, 3.925, 10.224], [6.172, 0.824, 8.532], [2.504, 6.462, 1.47], [9.122, 6.917, 4.17], [10.289, 5.797, 1.751], [10.667, 1.081, 0.501], [8.205, 4.899, 8.927], [5.903, 3.341, 7.236], [9.94, 9.591, 9.201], [4.107, 10.144, 9.008], [1.358, 10.6, 3.261], [4.582, 8.608, 2.48], [5.172, 4.951, 8.721], [0.53, 7.049, 10.256], [9.685, 1.181, 4.634], [8.297, 0.396, 1.854], [5.648, 1.117, 0.648], [1.238, 3.394, 5.146], [8.901, 7.193, 8.39], [9.266, 3.835, 3.736], [9.074, 1.052, 7.479], [0.652, 3.322, 7.497], [3.444, 8.124, 5.361], [3.971, 7.366, 8.15], [5.301, 3.552, 0.461], [8.094, 2.212, 10.127]]}}, "run_times": ["melt and quench on the learned potential PET-MAD-S 1.6 (with VASP's single points, to correct its pressure), 6 runs (98 to 100 atoms): 7,357 to 8,434 s each on 4 vCPUs (AMD EPYC).", "r²SCAN+rVV10 relaxation in VASP, 6 runs (98 to 100 atoms): 207 to 536 s each on 16 vCPUs (AMD EPYC, Intel Xeon).", "r²SCAN response to a field in VASP, 4 runs (98 to 100 atoms): 1,042 to 1,936 s each on 16 vCPUs (AMD EPYC).", "r²SCAN+rVV10 force constants in VASP, 4 runs (98 to 100 atoms): 473 to 791 s each on 16 vCPUs (AMD EPYC, Intel Xeon).", "r²SCAN+rVV10 elastic constants in VASP, 6 runs (98 to 100 atoms): 585 to 1,247 s each on 16 vCPUs (AMD EPYC, Intel Xeon).", "HSE06 levels in VASP, 4 runs (98 to 100 atoms): 159 to 227 s each on 16 vCPUs (AMD EPYC).", "r²SCAN optical spectrum in VASP, 4 runs (98 to 100 atoms): 433 to 772 s each on 16 vCPUs (AMD EPYC, Intel Xeon)."]}